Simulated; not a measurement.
{"formula": "MgZn5", "space_group": "Cmmm", "property": "plasma frequency and Fermi velocity", "method": {"name": "r²SCAN", "program": "The DFT code and BoltzTraP2 26.3.1", "known_error": "In our tests on 28 metals, its plasma frequencies missed the measured ones by 13% in the median and were mostly too high, most of all in the magnets Fe and FeSn, at 1.7 and 2.6 times the measured."}, "notes": ["BoltzTraP2 interpolated the bands from 375 irreducible k-points. The sums over the Fermi surface are at 300 K, without spin–orbit coupling. The plasma frequency is Drude's, unscreened. All electrons are taken to have one mean free path λ, which isn't calculated. Correlations that make electrons heavier are left out."], "caution": "The crystal's structure or ground state is in some doubt; see the notes after the results.", "structure": {"cell": {"a": 3.929, "b": 11.729, "c": 3.951}, "sites": [["Mg", "2a", 0, 0, 0], ["Zn", "2c", 0.5, 0, 0.5], ["Zn", "4i", 0, 0.3262, 0], ["Zn", "4j", 0, 0.17, 0.5]], "relaxed_in": "r²SCAN", "starting_structure": "a calculated one from the Alexandria database"}, "values": {"plasma_frequency_eV": 9.13, "rms_fermi_velocity_1e5_m_per_s": 13.5, "resistivity_times_mean_free_path_1e-16_ohm_m2": 8.24, "lowest_plasma_frequency_eV": 8.44, "highest_plasma_frequency_eV": 9.58, "resistivity_times_mean_free_path_along_best_axis_1e-16_ohm_m2": 7.53, "resistivity_times_mean_free_path_along_worst_axis_1e-16_ohm_m2": 9.5}, "ground_state": {"method": "r²SCAN", "program": "dft", "energy_above_hull_meV_per_atom": 80, "magnetic_order": "none"}, "notes_on_the_results": {"notes": ["The plasma frequency is 9.58 eV along c, 9.35 along a and 8.44 along b, with a root mean square of 9.13. On their own k-mesh, these sums have 0.27 states per eV and atom at the Fermi level.", "The resistivity times λ is 7.53 × 10⁻¹⁶ Ω m² along c, 7.94 along a and 9.50 along b, with a harmonic mean of 8.24.", "The remaining notes are on the crystal's structure and ground state.", "Another structure of this formula, one from the Materials Project in space group C2/m, lies 26 meV per atom below the crystal."]}, "run_times": {"this_property": ["r²SCAN single point with band energies, 2 runs (6 atoms, 480 k-points): 12 s (bands at 149 k-points) and 27 s (bands at 320 k-points) on 4 vCPUs (AMD EPYC).", "r²SCAN single point with band energies (6 atoms, 480 k-points, bands at 375 k-points): 7 s on 16 vCPUs (AMD EPYC).", "BoltzTraP2, band interpolation and Boltzmann transport, 2 runs (6 atoms, 6 bands): 10 s (149 irreducible k-points) and 10 s (375 irreducible k-points) on 4 vCPUs (AMD EPYC).", "Together these used 5.8 vCPU-minutes."]}}